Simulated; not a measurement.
{"formula": "BaC2O4", "space_group": "P-1", "property": "elastic stiffness", "method": {"name": "r²SCAN, from the stresses under strains of about 1% with the atoms relaxed, at 0 K", "program": "dft", "known_error": "In our tests of r²SCAN on semiconductors and insulators without moments, the bulk modulus was typically 6% from the measured one (167 crystals), and the shear modulus 4%, mostly too high (57)."}, "notes": ["The constants are the independent ones, in Voigt's notation, with x along a and y in the plane of a and b.", "The first three moduli are a polycrystal's, as Hill's means of Reuss's and Voigt's bounds, and they give the sound speeds and the Debye temperature. The hydrostatic bulk modulus is a single crystal's, in the limit of zero pressure. The minimum conductivity is Cahill's estimate of what vibrations alone would carry in the same solid fully disordered, at high temperature, and isn't the crystal's.", "An elastically stable crystal can still have unstable vibrations.", "The remaining notes are on the crystal's structure and ground state.", "The gap in r²SCAN is typically 20 to 30% too narrow, by our tests."], "caution": "Some of these results are doubtful; see the notes after them.", "structure": {"cell": {"a": 4.4, "b": 5.183, "c": 8.487, "alpha": 98.11, "beta": 92.24, "gamma": 93.36}, "sites": [["Ba", "2i", 0.1925, 0.9736, 0.2664], ["C", "2i", 0.3689, 0.4917, 0.56], ["C", "2i", 0.374, 0.3994, 0.021], ["O", "2i", 0.2312, 0.4611, 0.1443], ["O", "2i", 0.269, 0.2649, 0.5764], ["O", "2i", 0.2842, 0.7031, 0.6283], ["O", "2i", 0.3329, 0.1857, 0.9299]], "relaxed_in": "r²SCAN", "starting_structure": "a calculated one from the Open Quantum Materials Database"}, "values": {"bulk_modulus_GPa": 43.3, "shear_modulus_GPa": 16.4, "young_modulus_GPa": 43.7, "poisson_ratio": 0.33, "elastically_stable": true, "elastic_constants_GPa": {"C11": 63.5, "C12": 40.9, "C13": 37.6, "C22": 117, "C23": 50.8, "C33": 54.0, "C44": 25.6, "C55": 23.2, "C66": 19.0, "C14": 5.1, "C15": -12.4, "C16": -1.8, "C24": 14.1, "C25": -11.1, "C26": 4.5, "C34": 21.8, "C35": -6.4, "C36": -2.7, "C45": 2.3, "C46": -3.7, "C56": -1.5}, "density_g_per_cm3": 3.92, "hydrostatic_bulk_modulus_GPa": 31.8, "bulk_modulus_bounds_GPa": [31.8, 54.8], "shear_modulus_bounds_GPa": [12.3, 20.6], "universal_anisotropy_index": 4.1, "bulk_over_shear_modulus": 2.64, "young_moduli_along_x_y_z_GPa": [29.9, 64.0, 13.7], "linear_compressibilities_along_x_y_z_per_TPa": [3.98, -1.0, 28.4], "longitudinal_sound_speed_km_per_s": 4.08, "transverse_sound_speed_km_per_s": 2.05, "mean_sound_speed_km_per_s": 2.3, "debye_temperature_K": 286, "minimum_lattice_thermal_conductivity_W_per_m_K": 0.8}, "ground_state": {"method": "r²SCAN", "program": "dft", "energy_above_hull_meV_per_atom": 77, "magnetic_order": "none"}, "notes_on_the_results": {"notes": ["The crystal is so anisotropic that its polycrystal's moduli are only a rough guide.", "The remaining notes are on the crystal's structure and ground state.", "The crystal's relaxation began in space group P-1 with 28 atoms in the primitive cell, and ended within 0.03 Å of a smaller cell in that group."]}, "run_times": {"this_property": ["r²SCAN relaxation in a fixed cell for the elastic constants, 13 runs (14 atoms, 108 k-points): from 9 s (6 steps) to 52 s (5 steps) on 16 vCPUs, summing to 4.6 min."]}}